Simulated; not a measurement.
{"formula": "SnTaS3", "space_group": "Pnma", "property": "band gap", "method": {"name": "HSE06, without phonons or spin–orbit coupling, but for the values that name the coupling", "program": "dft", "known_error": "In our tests HSE06 closed several narrow gaps, of up to 0.3 eV, and an optical one of 0.75 eV. A zero can also be false where the real crystal has a lower symmetry."}, "notes": ["The calculation keeps the crystal's symmetry, so it could miss a gap that needs orbitals or charges to order, or atoms to pair."], "structure": {"cell": {"a": 8.723, "b": 3.505, "c": 14.112}, "sites": [["Sn", "4c", 0.0333, 0.25, 0.1677], ["Ta", "4c", 0.1373, 0.25, 0.547], ["S", "4c", 0.0329, 0.25, 0.386], ["S", "4c", 0.177, 0.25, 0.998], ["S", "4c", 0.2598, 0.25, 0.707]], "relaxed_in": "r²SCAN+rVV10", "starting_structure": "a calculated one from the Alexandria database"}, "values": {"band_gap_eV": 0.0, "band_gap_with_spin_orbit_eV": 0.0}, "ground_state": {"method": "r²SCAN+rVV10", "program": "dft", "energy_above_hull_meV_per_atom": 62, "band_gap_eV": 0.0, "band_gap_with_spin_orbit_eV": 0.0, "magnetic_order": "none"}, "notes_on_the_results": {"notes": ["When HSE06 is made self-consistent with spin–orbit coupling, there is still no gap."]}, "run_times": {"this_property": ["HSE06 single point with band energies (20 atoms, 32 k-points, bands at 7 k-points): 55 s on 32 vCPUs (Intel Xeon).", "HSE06 single point (20 atoms, 32 k-points): 27 s on 32 vCPUs (Intel Xeon).", "r²SCAN+SOC single point with band energies (20 atoms, 72 k-points, with a search for the band edges over many further k-points): 1.7 min on 16 vCPUs (Intel Xeon).", "HSE06+SOC single point with band energies (20 atoms, 32 k-points, bands at 4 k-points): 12 min on 16 vCPUs (Intel Xeon).", "r²SCAN single point (20 atoms, 20 k-points): 13 s on 4 vCPUs (Intel Xeon).", "r²SCAN single point (20 atoms, 210 k-points): 8 s on 16 vCPUs (AMD EPYC).", "r²SCAN single point with band energies (20 atoms, 96 k-points, bands at 126 k-points): 22 s on 16 vCPUs (Intel Xeon).", "Together these used 4.5 vCPU-hours."]}}